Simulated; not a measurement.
{"formula": "TlSnBrF2", "space_group": "P2_1/m", "property": "refractive index and optical absorption", "method": {"name": "r²SCAN+rVV10 by independent particles, moved to HSE06's gap, without excitons, local fields, phonons or spin–orbit coupling", "program": "dft", "known_error": "In our tests on 54 crystals with direct gaps over 1.2 eV, it missed the refractive index measured below the gap by 3% on average, while Abbe numbers were about a quarter too high, and absorption near the edge was often only half the measured."}, "notes": ["If p, d or f levels of Tl form a band edge, spin–orbit coupling mixes them, which can shrink the spread between polarisations.", "The onsets share the error of HSE06's gap. In our tests on ten halides of Tl or Pb, HSE06 without spin–orbit coupling missed the measured gap by 0.3 eV on average, either way.", "In our tests on five halides of Tl or Pb, HSE06's gap with the coupling was 0.4 to 1.0 eV narrower than the measured one.", "Coordinates of k are in the reciprocal axes of the conventional cell.", "The remaining notes are on the crystal's structure and ground state.", "Without spin–orbit coupling, the gap in r²SCAN+rVV10 of a halide of Tl or Pb is typically about 10% too narrow.", "With spin–orbit coupling a gap in r²SCAN+rVV10 is usually too narrow, so it needn't be nearer the real one than the gap without."], "caution": "Some of these results are doubtful; see the notes after them.", "values": {"refractive_index_at_long_wavelengths": 2.08, "electronic_permittivity": 4.32, "refractive_index_at_589_nm": 2.17, "refractive_index_at_589_nm_by_polarisation": {"along b": 2.12, "at 47° from c": 2.13, "at 36° from a": 2.27}, "birefringence_at_long_wavelengths": 0.121, "birefringence_at_589_nm": 0.149, "abbe_number": 15, "onset_of_direct_absorption_at_1_per_μm_eV": 3.62, "onset_above_band_gap_eV": 0.18, "onset_of_direct_absorption_at_10_per_μm_eV": 4.19, "direct_absorption_at_589_nm_per_μm": 0, "efficiency_of_an_ideal_solar_cell_0.5_μm_thick_by_direct_absorption_percent": 0.8}, "structure": {"cell": {"a": 6.233, "b": 4.334, "c": 9.058, "beta": 101.3}, "sites": [["Tl", "2e", 0.1816, 0.25, 0.4254], ["Sn", "2e", 0.2059, 0.25, 0.9248], ["Br", "2e", 0.6053, 0.25, 0.2996], ["F", "2e", 0.9386, 0.25, 0.0562], ["F", "2e", 0.9537, 0.25, 0.7447]], "relaxed_in": "r²SCAN+rVV10", "starting_structure": "a calculated one from the Alexandria database"}, "ground_state": {"method": "r²SCAN+rVV10", "program": "dft", "energy_above_hull_meV_per_atom": 33, "magnetic_order": "none"}, "notes_on_the_results": {"notes": ["Every transition is moved up by 0.49 eV, which makes the least direct gap 3.59 eV, as in HSE06. The band gap in HSE06 is 3.44 eV, and without phonons nothing is absorbed between the two.", "The transition across r²SCAN+rVV10's least direct gap, at a point near k = (0.5, 0.46, 0), is allowed: its Kane energy 2|p|²/m is 1.00 eV, as a mean over polarisations. Another strong transition lies only 0.11 eV higher, and isn't counted.", "Some polarisation reaches 1 per μm at 3.59 eV, and at 3.83 eV all of them do, a spread of 0.25 eV. The first polarisation lies at 27° from a and the last at 21° from c, 84° apart.", "Up to 11 eV, the mean ε₂, smoothed by 0.1 eV, has peaks of 5.9 at 4.9 eV and 7.0 at 6.0 eV.", "Spin–orbit coupling, which is left out, narrows the least direct gap by 0.16 eV, and may move the onsets by as much.", "The remaining notes are on the crystal's structure and ground state.", "The crystal's relaxation moved far from the starting structure."]}, "run_times": {"this_property": ["HSE06 single point with band energies (10 atoms, 36 k-points, bands at 8 k-points): 27 s on 16 vCPUs (Intel Xeon).", "r²SCAN+rVV10 single point with independent-particle optics (10 atoms, 72 k-points, 93 bands, k·p interpolation between the k-points): 75 s on 4 vCPUs (Intel Xeon).", "r²SCAN+rVV10 single point with independent-particle optics (10 atoms, 72 k-points, 1 k-point for the optics, 21 empty bands): 37 s on 4 vCPUs (Intel Xeon).", "Together these used 15 vCPU-minutes."]}}